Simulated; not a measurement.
{"formula": "CaAgRhF6", "space_group": "P4_2nm", "property": "orbital make-up of the electronic states", "method": {"name": "r²SCAN, with Löwdin's projections of the states", "program": "our DFT code", "known_error": "In our tests on 61 crystals, our DFT code and VASP agreed within 0.05 eV on a centre and 1 point on a share nine times in ten, but another choice of orbitals often changes a share by 10 to 60% of itself, and typically moves a centre by 0.1 eV, or by 0.3 for an early metal's d and 0.7 for a metal's p."}, "notes": ["Our DFT code projects the states on free atoms' orbitals, made orthogonal by Löwdin's method, and our own script averages over energy, so counts and shares are approximate.", "A shell's centre is the mean energy of the middle 80% of its filled states, over all its element's atoms, and its marks are the means around their 10% and 90% points. Its count includes its share of the bonds, so a formally empty shell has one too.", "What a shell has below the lowest energy that is counted, as in the 2s bands of N, O and F, is left out, so its count can be short.", "Energies are from the valence-band top, and states are counted down to −12 eV. A shell may have gaps between its marks, so its centre is a mean and needn't be a level. Weight in a distant band can pull a mark far out, and the centre too.", "The shares of the highest filled and the lowest empty state are means over any states that are degenerate with them. Those within 0.3 eV can differ, since a flatter band nearby can outweigh that state.", "The rest of the states lies in shells that aren't named, such as most elements' outer s, or in no orbital, as between the atoms. Most metals' empty p shells aren't projected on, so their neighbours' counts and shares take in part of that weight.", "The empty d shell of Ca is projected on for the shares, and not for the counts.", "The d shell of Ca is wide enough to take in part of the neighbours' states, so its weight in the filled states can be too high.", "The remaining notes are on the crystal's structure and ground state.", "r²SCAN puts Cu's and Ag's filled d levels too high, so such a compound's gap is typically 1 to 2 eV too narrow, and can close."], "values": {"filled_shells": {"Ag 4d": {"electrons_per_atom": 9.9, "centre_eV": -1.11, "lower_mark_eV": -2.7, "upper_mark_eV": -0.3}, "Rh 4d": {"electrons_per_atom": 7.0, "centre_eV": -2.05, "lower_mark_eV": -6.3, "upper_mark_eV": -0.2}, "F 2p": {"electrons_per_atom": 5.7, "centre_eV": -4.67, "lower_mark_eV": -6.2, "upper_mark_eV": -2.9}}, "shares_within_0.3_eV_of_the_valence_band_top_percent": {"Ag 4d": 39, "Rh 4d": 36, "F 2p": 22, "the rest": 2}, "shares_within_0.3_eV_of_the_conduction_band_bottom_percent": {"Rh 4d": 65, "F 2p": 25, "Ca 3d": 2, "Ag 4d": 1, "the rest": 7}, "shares_of_the_highest_filled_state_percent": {"Ag 4d": 40, "Rh 4d": 34, "F 2p": 22, "the rest": 3}, "shares_of_the_lowest_empty_state_percent": {"Rh 4d": 64, "F 2p": 21, "Ca 3d": 2, "the rest": 12}}, "structure": {"cell": {"a": 5.111, "c": 10.268}, "sites": [["Ag", "2a", 0, 0, 0], ["Ca", "2a", 0, 0, 0.3274], ["Rh", "2a", 0, 0, 0.664], ["F", "4c", 0.1767, 0.1767, 0.5151], ["F", "4c", 0.1895, 0.1895, 0.805], ["F", "4c", 0.2251, 0.2251, 0.1721]], "relaxed_in": "r²SCAN", "starting_structure": "a calculated one from the Alexandria database"}, "ground_state": {"method": "r²SCAN", "program": "our DFT code", "energy_above_hull_meV_per_atom": 38, "magnetic_order": "none"}, "run_times": {"this_property": ["Our DFT code, r²SCAN single point with density of states, 2 runs (18 atoms, 75 k-points, 726-point k-mesh for the density of states): 26 to 28 s each on 16 vCPUs (AMD EPYC).", "Of these, the runs added for the analysis of the shells (methods run: r²SCAN) used 7.5 vCPU-minutes.", "Of these, the runs added for the analysis of the band edges (methods run: r²SCAN) used 6.9 vCPU-minutes.", "A calculation may also rest on runs that weren't added for it."]}}